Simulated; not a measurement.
{"formula": "AgPd2S4", "space_group": "Fd-3m", "property": "orbital make-up of the electronic states", "method": {"name": "r²SCAN, with Löwdin's projections of the states", "program": "our DFT code", "known_error": "In our tests on 61 crystals, our DFT code and VASP agreed within 0.05 eV on a centre and 1 point on a share nine times in ten, but another choice of orbitals often changes a share by 10 to 60% of itself, and typically moves a centre by 0.1 eV, or by 0.3 for an early metal's d and 0.7 for a metal's p."}, "notes": ["Our DFT code projects the states on free atoms' orbitals, made orthogonal by Löwdin's method, and our own script averages over energy, so counts and shares are approximate.", "A shell's centre is the mean energy of the middle 80% of its filled states, over all its element's atoms, and its marks are the means around their 10% and 90% points. Its count includes its share of the bonds, so a formally empty shell has one too.", "Energies are from the Fermi level, and states are counted down to −12 eV, or −17 for S 3p. A shell may have gaps between its marks, so its centre is a mean and needn't be a level. Weight in a distant band can pull a mark far out, and the centre too.", "Densities of states are of both spins, and are converged to about 5%, except beside narrow peaks and in dips. Those at the Fermi level are averaged over about 0.1 eV, so beside a steep edge they take in its tail.", "The rest of the states lies in shells that aren't named, such as most elements' outer s, or in no orbital, as between the atoms. Most metals' empty p shells aren't projected on, so their neighbours' counts and shares take in part of that weight."], "values": {"filled_shells": {"Ag 4d": {"electrons_per_atom": 9.7, "centre_eV": -4.41, "lower_mark_eV": -5.9, "upper_mark_eV": -2.5}, "Pd 4d": {"electrons_per_atom": 8.6, "centre_eV": -4.38, "lower_mark_eV": -6.3, "upper_mark_eV": -2.4}, "S 3p": {"electrons_per_atom": 4.5, "centre_eV": -4.14, "lower_mark_eV": -6.5, "upper_mark_eV": -1.4}}, "states_at_the_fermi_level_per_eV_per_atom": 0.69, "mean_states_per_eV_per_atom_in_ranges_from_the_fermi_level": {"−1.5 to 0 eV": 0.3, "−0.3 to 0 eV": 0.41, "0 to 0.3 eV": 0.65, "0 to 1.5 eV": 0.67}, "shares_at_the_fermi_level_percent": {"S 3p": 52, "Pd 4d": 34, "Ag 4d": 3, "the rest": 12}, "states_at_the_fermi_level_per_eV_per_atom_of_its_element": {"Ag 4d": 0.12, "Pd 4d": 0.81, "S 3p": 0.62}}, "structure": {"origin_choice": 2, "cell": {"a": 10.252}, "sites": [["Ag", "8a", 0.125, 0.125, 0.125], ["Pd", "16d", 0.5, 0.5, 0.5], ["S", "32e", 0.2647, 0.2647, 0.2647]], "relaxed_in": "r²SCAN", "starting_structure": "a calculated one from the Alexandria database"}, "ground_state": {"method": "r²SCAN", "program": "our DFT code", "energy_above_hull_meV_per_atom": 67, "magnetic_order": "none"}, "notes_on_the_results": {"notes": ["Within 1.5 eV of the Fermi level the density of states, per eV and atom and averaged over about 0.1 eV, is highest (1.00) at +0.45 eV. It stays above half of that from −0.13 to +1.13 eV. Within 1.5 eV of the Fermi level it is lowest (0.000) at the upper end of that range."]}, "run_times": {"this_property": ["Our DFT code, r²SCAN single point with density of states (14 atoms, 6×6×6 k-mesh, 11×11×11 k-mesh for the density of states): 10 s on 16 vCPUs (AMD EPYC)."]}}